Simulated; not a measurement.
{"material": "amorphous Mg₀.₉Ta₀.₁O₀.₈₄N₀.₂₁ on GaN", "family": "amorphous insulators on GaN and silicon carbide", "design": {"channel": "GaN", "host": "Mg", "guest": "Ta", "share": 0.1, "nitrogen": 0.2}, "what": "one cell of amorphous Mg₀.₉Ta₀.₁O₀.₈₄N₀.₂₁", "formula": "Mg54Ta6N12O51", "method": "Quenched from the melt with the learned potential PET-MAD, which also gave the vibrations, and relaxed with its cell in r²SCAN (our DFT code). The gap with vibrations is from one snapshot, so its difference from the gap at rest is noisy. A gap is at Γ. It passes over one filled level for every 20 anions, and up to as many empty ones that are spread over fewer than ten atoms. The optical permittivity is from r²SCAN in VASP.", "check_against_measurements": {"summary": "Barriers for holes were compared with 18 photoemission values from three groups, mostly of simple oxides on GaN. A change of insulator within one group's values was 0.63 eV off, against 1.03 eV for predicting no change, but among the metal oxides alone it was hardly better than predicting no change. Barriers for electrons failed the same check (1.6 eV off, no better than no change), and oxynitrides, the interface's own dipole and the other properties are unchecked.", "properties": {"barrier for holes": {"bar": "missed, with an error in a change of 0.63 eV, where 0.5 was allowed and predicting no change gives 1.03", "least_change_taken_as_resolved": "0.65 eV"}}, "failed": {"barrier for electrons": "an error in a change of 1.63 eV, against a bar of 0.50 and 1.60 for predicting no change"}}, "known_limit": "Against 12 measured cases on GaN and SiC, ten of this method's conduction edges were within about 0.8 eV, as often high as low. MgO's was about 3 eV too low, and that of an oxide of Al and Ti 1.5 eV too high. So a change in the barrier for electrons between insulators was no better than predicting none.", "caveats": ["By our own rule, a cell is partly crystallised if its cations' strongest Bragg peak is over half a perfect crystal's. Glassy ones have 0.15 to 0.4 of it, and some lie between.", "The hybrid's gaps of these glasses can miss those of real films by about 2 eV either way. Silica's is 9.9 eV against a measured 8.9 (Afanas'ev and Stesmans, 2000), and MgO's barriers on GaN are 2.3 eV for holes and 0.1 for electrons, against a measured 1.2 and 2.8 (Supardan and colleagues, 2019)."], "quench_ps": 13.8, "partly_crystallised": false, "density_g_cm3": 3.765, "optical_permittivity_zz": 3.399, "gap_ev": {"r2scan": 2.579, "hse06": 3.329, "dielectric_dependent_pbe0": 4.404, "dielectric_dependent_pbe0_with_vibrations": 4.237}, "cations": {"Mg": {"anions_around": 4.389, "median_bond_angstrom": 2.031}, "Ta": {"anions_around": 5.0, "median_bond_angstrom": 1.949}}, "largest_force_left_ev_angstrom": 0.038, "structure_from_learned_potential": {"lattice_angstrom": [[11.426, 0.0, 0.0], [0.0, 11.426, 0.0], [0.0, 0.0, 11.426]], "sites_fractional": [["Mg", 0.961, 0.1023, 0.8164], ["O", 0.8917, 0.7382, 0.0386], ["Mg", 0.8365, 0.2215, 0.6055], ["O", 0.471, 0.5293, 0.9573], ["Mg", 0.7323, 0.7556, 0.9771], ["O", 0.2827, 0.819, 0.7473], ["O", 0.4465, 0.3956, 0.3458], ["Mg", 0.7221, 0.2338, 0.3999], ["Mg", 0.66, 0.7053, 0.4967], ["O", 0.1498, 0.496, 0.7918], ["Ta", 0.5347, 0.6093, 0.8134], ["O", 0.6985, 0.8579, 0.574], ["Mg", 0.5226, 0.8185, 0.2934], ["Mg", 0.0183, 0.6364, 0.311], ["O", 0.9229, 0.3053, 0.3633], ["Mg", 0.4332, 0.0658, 0.3236], ["O", 0.1292, 0.9046, 0.0256], ["Mg", 0.7052, 0.7889, 0.7294], ["O", 0.8153, 0.109, 0.4696], ["Mg", 0.6113, 0.2273, 0.943], ["O", 0.4892, 0.2842, 0.0505], ["O", 0.0621, 0.2529, 0.8643], ["O", 0.8571, 0.6968, 0.7136], ["Mg", 0.4228, 0.8984, 0.7991], ["O", 0.5656, 0.2301, 0.777], ["O", 0.5008, 0.0065, 0.6806], ["Mg", 0.1843, 0.9171, 0.8581], ["Mg", 0.1034, 0.4176, 0.9362], ["N", 0.262, 0.6946, 0.9977], ["N", 0.6874, 0.9096, 0.3263], ["O", 0.0129, 0.2547, 0.5894], ["Mg", 0.3332, 0.0184, 0.5481], ["Mg", 0.9072, 0.5794, 0.1012], ["O", 0.7828, 0.8793, 0.8503], ["O", 0.5764, 0.6603, 0.6469], ["O", 0.5681, 0.647, 0.3628], ["Mg", 0.9222, 0.7002, 0.5508], ["Mg", 0.8005, 0.9415, 0.466], ["Ta", 0.072, 0.9108, 0.3745], ["N", 0.6656, 0.4984, 0.8154], ["Mg", 0.4795, 0.6695, 0.0631], ["O", 0.3215, 0.6287, 0.4687], ["Mg", 0.9293, 0.1339, 0.331], ["Mg", 0.692, 0.5865, 0.2553], ["N", 0.2319, 0.4238, 0.0539], ["Mg", 0.7839, 0.0043, 0.9603], ["Mg", 0.2937, 0.795, 0.4281], ["O", 0.9394, 0.0702, 0.9939], ["Mg", 0.3787, 0.3825, 0.9632], ["O", 0.0713, 0.738, 0.8455], ["Mg", 0.2375, 0.6638, 0.8202], ["O", 0.5847, 0.1626, 0.3214], ["Mg", 0.2089, 0.2984, 0.1723], ["Mg", 0.7883, 0.3253, 0.1712], ["O", 0.1874, 0.3182, 0.3439], ["O", 0.3732, 0.6049, 0.1952], ["O", 0.8102, 0.1505, 0.76], ["N", 0.4298, 0.9073, 0.4192], ["O", 0.7284, 0.3332, 0.0108], ["Mg", 0.8327, 0.4563, 0.4257], ["Mg", 0.3015, 0.8713, 0.0684], ["O", 0.2005, 0.3982, 0.5683], ["O", 0.5196, 0.0364, 0.1557], ["Ta", 0.0507, 0.017, 0.1268], ["O", 0.0739, 0.6173, 0.1485], ["Mg", 0.8236, 0.4055, 0.8827], ["Mg", 0.5842, 0.4173, 0.4458], ["O", 0.7917, 0.1591, 0.2177], ["N", 0.9513, 0.9506, 0.2455], ["O", 0.9433, 0.418, 0.0242], ["Mg", 0.9817, 0.2386, 0.0239], ["Mg", 0.1687, 0.5701, 0.5228], ["O", 0.1369, 0.7578, 0.346], ["Mg", 0.302, 0.4194, 0.7127], ["Mg", 0.4315, 0.5906, 0.5883], ["Mg", 0.0629, 0.747, 0.0135], ["N", 0.0748, 0.1778, 0.1628], ["O", 0.6262, 0.06, 0.9328], ["O", 0.7901, 0.6007, 0.5059], ["O", 0.0822, 0.6797, 0.613], ["Mg", 0.9374, 0.8378, 0.7955], ["O", 0.3376, 0.1502, 0.4405], ["O", 0.7099, 0.4158, 0.295], ["Mg", 0.0087, 0.6054, 0.7549], ["Mg", 0.4812, 0.2798, 0.2267], ["O", 0.1907, 0.9151, 0.5094], ["Mg", 0.4018, 0.1251, 0.0548], ["Mg", 0.4175, 0.5614, 0.3436], ["O", 0.0713, 0.0825, 0.4223], ["N", 0.0525, 0.9742, 0.7408], ["Ta", 0.6729, 0.035, 0.2226], ["Mg", 0.556, 0.9349, 0.5344], ["O", 0.8545, 0.6453, 0.2572], ["N", 0.5621, 0.7616, 0.8825], ["O", 0.1837, 0.972, 0.2423], ["O", 0.335, 0.1813, 0.2042], ["N", 0.0222, 0.5088, 0.4356], ["O", 0.4588, 0.8225, 0.1286], ["O", 0.2619, 0.1148, 0.6758], ["O", 0.3761, 0.5761, 0.7482], ["Mg", 0.5992, 0.3595, 0.6802], ["Mg", 0.78, 0.5334, 0.669], ["Mg", 0.2139, 0.1637, 0.8358], ["Mg", 0.4168, 0.1543, 0.7511], ["N", 0.7201, 0.3531, 0.5446], ["Ta", 0.0628, 0.3506, 0.4478], ["O", 0.9158, 0.4554, 0.7488], ["O", 0.6608, 0.6166, 0.0882], ["N", 0.3412, 0.0111, 0.928], ["O", 0.7196, 0.9151, 0.0942], ["O", 0.9445, 0.8478, 0.4654], ["Mg", 0.2082, 0.1347, 0.3226], ["Mg", 0.1401, 0.8348, 0.6527], ["O", 0.3264, 0.2939, 0.8271], ["Mg", 0.1045, 0.0858, 0.5999], ["Mg", 0.8325, 0.8153, 0.1974], ["Mg", 0.6247, 0.4699, 0.0033], ["Mg", 0.0558, 0.3629, 0.7145], ["Mg", 0.5489, 0.9266, 0.0179], ["Mg", 0.3395, 0.321, 0.4658], ["Mg", 0.6519, 0.0802, 0.7613], ["Ta", 0.235, 0.5817, 0.1106], ["O", 0.4583, 0.4158, 0.5839]]}, "structure_after_r2scan": {"lattice_angstrom": [[11.561, -0.026, -0.088], [-0.026, 11.142, -0.076], [-0.088, -0.076, 11.581]], "sites_fractional": [["Mg", 0.9618, 0.1031, 0.8181], ["O", 0.8888, 0.7315, 0.0417], ["Mg", 0.8382, 0.2237, 0.6052], ["O", 0.4738, 0.5296, 0.9518], ["Mg", 0.7328, 0.7552, 0.9765], ["O", 0.2798, 0.8204, 0.7518], ["O", 0.4466, 0.3948, 0.3491], ["Mg", 0.7234, 0.2353, 0.4017], ["Mg", 0.6581, 0.707, 0.4969], ["O", 0.1503, 0.495, 0.7929], ["Ta", 0.5348, 0.6154, 0.8119], ["O", 0.6967, 0.8646, 0.5744], ["Mg", 0.5216, 0.8149, 0.2927], ["Mg", 0.0184, 0.6322, 0.3084], ["O", 0.9219, 0.306, 0.3656], ["Mg", 0.4334, 0.0681, 0.3267], ["O", 0.1268, 0.9025, 0.0285], ["Mg", 0.7126, 0.7878, 0.7243], ["O", 0.8167, 0.108, 0.4679], ["Mg", 0.6048, 0.2275, 0.946], ["O", 0.4875, 0.2845, 0.0538], ["O", 0.0683, 0.2487, 0.8653], ["O", 0.8622, 0.6964, 0.705], ["Mg", 0.4151, 0.9102, 0.8017], ["O", 0.5673, 0.2379, 0.7804], ["O", 0.4971, 0.0132, 0.6812], ["Mg", 0.1758, 0.9089, 0.8629], ["Mg", 0.107, 0.4169, 0.9347], ["N", 0.2594, 0.6921, 0.9981], ["N", 0.6897, 0.8982, 0.3208], ["O", 0.0134, 0.2552, 0.5887], ["Mg", 0.3321, 0.021, 0.5465], ["Mg", 0.9101, 0.5703, 0.1001], ["O", 0.7884, 0.8757, 0.8506], ["O", 0.5747, 0.6662, 0.6469], ["O", 0.5684, 0.6438, 0.3636], ["Mg", 0.9294, 0.6913, 0.5455], ["Mg", 0.7991, 0.9371, 0.4632], ["Ta", 0.0703, 0.9093, 0.3749], ["N", 0.6693, 0.5077, 0.8144], ["Mg", 0.4791, 0.6677, 0.0637], ["O", 0.323, 0.6286, 0.4683], ["Mg", 0.9277, 0.1315, 0.3318], ["Mg", 0.6894, 0.5837, 0.2556], ["N", 0.2337, 0.4219, 0.0547], ["Mg", 0.7841, 0.0036, 0.9624], ["Mg", 0.2941, 0.7967, 0.4242], ["O", 0.9398, 0.0688, 0.9942], ["Mg", 0.3793, 0.3835, 0.9643], ["O", 0.069, 0.7384, 0.8501], ["Mg", 0.2363, 0.6626, 0.8207], ["O", 0.5869, 0.1599, 0.3242], ["Mg", 0.2111, 0.2989, 0.1763], ["Mg", 0.7729, 0.3187, 0.1696], ["O", 0.184, 0.3227, 0.345], ["O", 0.3745, 0.6059, 0.1961], ["O", 0.8126, 0.1598, 0.7619], ["N", 0.4322, 0.9075, 0.419], ["O", 0.7267, 0.3359, 0.0089], ["Mg", 0.833, 0.4589, 0.4201], ["Mg", 0.3008, 0.8722, 0.0662], ["O", 0.2014, 0.4008, 0.5677], ["O", 0.524, 0.0403, 0.1509], ["Ta", 0.0497, 0.0149, 0.1298], ["O", 0.074, 0.6144, 0.1483], ["Mg", 0.8235, 0.3974, 0.8759], ["Mg", 0.5841, 0.4183, 0.4479], ["O", 0.7917, 0.1541, 0.2169], ["N", 0.9514, 0.947, 0.2465], ["O", 0.947, 0.4167, 0.0124], ["Mg", 0.9867, 0.2397, 0.0241], ["Mg", 0.1707, 0.5754, 0.5215], ["O", 0.1379, 0.753, 0.3483], ["Mg", 0.2978, 0.422, 0.7147], ["Mg", 0.4308, 0.5909, 0.5891], ["Mg", 0.0569, 0.7428, 0.015], ["N", 0.0762, 0.179, 0.1641], ["O", 0.6279, 0.0579, 0.9292], ["O", 0.7875, 0.6028, 0.5025], ["O", 0.086, 0.68, 0.6181], ["Mg", 0.9399, 0.8383, 0.7896], ["O", 0.3368, 0.1526, 0.4409], ["O", 0.7039, 0.4086, 0.2971], ["Mg", 0.0093, 0.6045, 0.7541], ["Mg", 0.4834, 0.2812, 0.2281], ["O", 0.1922, 0.9159, 0.5086], ["Mg", 0.3987, 0.1243, 0.0597], ["Mg", 0.4176, 0.5625, 0.3438], ["O", 0.0714, 0.0848, 0.4228], ["N", 0.0544, 0.9762, 0.7396], ["Ta", 0.6723, 0.0302, 0.2238], ["Mg", 0.5529, 0.9383, 0.5392], ["O", 0.8555, 0.6295, 0.2549], ["N", 0.5601, 0.7673, 0.8872], ["O", 0.1806, 0.9693, 0.2467], ["O", 0.3365, 0.1804, 0.2086], ["N", 0.0196, 0.5133, 0.4411], ["O", 0.4563, 0.8244, 0.1283], ["O", 0.2635, 0.1183, 0.6732], ["O", 0.3763, 0.5799, 0.7463], ["Mg", 0.602, 0.3648, 0.6803], ["Mg", 0.7832, 0.5296, 0.663], ["Mg", 0.2206, 0.155, 0.8369], ["Mg", 0.4179, 0.1717, 0.7373], ["N", 0.7206, 0.3556, 0.5468], ["Ta", 0.0623, 0.3515, 0.4497], ["O", 0.9159, 0.4507, 0.746], ["O", 0.6548, 0.6205, 0.0929], ["N", 0.331, 0.0122, 0.9338], ["O", 0.7196, 0.913, 0.0921], ["O", 0.9449, 0.8443, 0.4624], ["Mg", 0.2081, 0.1348, 0.3245], ["Mg", 0.1443, 0.8391, 0.6511], ["O", 0.3274, 0.2961, 0.8267], ["Mg", 0.1049, 0.0879, 0.6013], ["Mg", 0.8301, 0.8092, 0.1966], ["Mg", 0.6289, 0.477, 0.9963], ["Mg", 0.0563, 0.3587, 0.7181], ["Mg", 0.5504, 0.9239, 0.0169], ["Mg", 0.3388, 0.3262, 0.4668], ["Mg", 0.6532, 0.0863, 0.7629], ["Ta", 0.2353, 0.5827, 0.1129], ["O", 0.4595, 0.4129, 0.5852]]}, "run_times": ["r²SCAN and HSE06 on the channel's crystal in our DFT code (4 atoms): 11 s on 16 vCPUs (Intel Xeon).", "melt, quench and vibrations of the glass with PET-MAD, 6 runs (123 atoms): 1,628 to 2,314 s each on 4 vCPUs (AMD EPYC, Intel Xeon).", "r²SCAN relaxation of the glass in our DFT code, 6 runs (123 atoms): 227 to 391 s each on 16 vCPUs (Intel Xeon).", "levels of the glass in our DFT code, once with HSE06 and twice with dielectric-dependent PBE0, 6 runs (123 atoms): 436 to 1,116 s each on 16 vCPUs (Intel Xeon).", "melt and quench of the insulator on the channel with PET-MAD, 10 runs (312 atoms): 1,355 to 4,244 s each on 16 vCPUs (AMD EPYC).", "r²SCAN relaxation of the stack in our DFT code, 10 runs (402 atoms): 298 to 952 s each on 16 vCPUs (Intel Xeon)."]}